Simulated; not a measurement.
{"formula": "Hf3Zr4Ti", "space_group": "Pmm2", "property": "Bader charges", "method": {"name": "r²SCAN, with Bader's analysis of the density", "program": "our DFT code", "known_error": "In our tests on over 100 crystals, our DFT code's and VASP's mean charges of an element differed by 0.01 e in the median, and by about 0.3 e at most, in perchlorates, where our DFT code's match a calculation with all the electrons."}, "notes": ["Sites are numbered by element in the order of the structure's list, and are given only where an element's atoms differ by 0.05 e or more.", "A Bader charge is not an oxidation state: in a salt it's usually smaller, and in an alloy it also counts how the atoms share the space.", "Our own script averages the atoms' charges, and gives any maximum of the density on a bond between two like atoms of a non-metal or metalloid to those atoms.", "Electrons between the atoms, as in an electride, count as an atom's unless the density has a maximum there.", "The values leave out spin–orbit coupling."], "caution": "The crystal's structure or ground state is in some doubt; see the notes after the results.", "structure": {"cell": {"a": 3.135, "b": 4.911, "c": 11.576}, "sites": [["Hf", "1a", 0, 0, 0], ["Hf", "1b", 0, 0.5, 0.1346], ["Hf", "1c", 0.5, 0, 0.5065], ["Zr", "1a", 0, 0, 0.7415], ["Zr", "1b", 0, 0.5, 0.3955], ["Zr", "1c", 0.5, 0, 0.2473], ["Zr", "1d", 0.5, 0.5, 0.8851], ["Ti", "1d", 0.5, 0.5, 0.6332]], "relaxed_in": "r²SCAN", "starting_structure": "a calculated one from the Alexandria database"}, "values": {"mean_charges_e": {"Hf": -0.77, "Zr": 0.61, "Ti": -0.11}, "charges_of_unlike_sites_e": {"Hf1": -0.67, "Hf2": -0.64, "Hf3": -1.0, "Zr1": 0.56, "Zr2": 0.61, "Zr3": 0.66, "Zr4": 0.59}, "mean_basin_volumes_Å3": {"Hf": 26.5, "Zr": 19.8, "Ti": 19.6}}, "ground_state": {"method": "r²SCAN", "program": "our DFT code", "energy_above_hull_meV_per_atom": 92, "magnetic_order": "ferromagnetic", "kind_of_order_is_decided_in_this_method": false}, "notes_on_the_results": {"notes": ["The remaining notes are on the crystal's structure and ground state.", "The magnetic order is undecided, since the lowest states are too close to rank with confidence. DFT often gives a metal weak moments that the real one lacks, so this one's may not be real."]}, "run_times": {"this_property": ["Our DFT code, r²SCAN single point with Bader charges (8 atoms, 560 k-points, spin-polarised): 93 s on 16 vCPUs (AMD EPYC)."]}}